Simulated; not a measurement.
{"formula": "SrLaCuSbO6", "space_group": "Pc", "property": "band gap", "method": {"name": "HSE06, without phonons or spin–orbit coupling, but for the values that name the coupling", "program": "dft", "known_error": "In our tests on nine magnetic oxides of copper, HSE06's gap was always wider than the measured one, by 1.4 eV on average."}, "notes": ["Whether the gap is direct is judged in the zone of the magnetic cell, which is twice as large as the crystal's primitive cell and folds its bands.", "Excitations within a partly filled d shell can absorb light far below this gap.", "That is with the moments along c, and is only an estimate, since a magnet's band edges may be other states in the two methods.", "The remaining notes are on the crystal's structure and ground state.", "r²SCAN can choose the wrong magnetic order, or give one to a crystal that really has none."], "structure": {"cell": {"a": 5.488, "b": 5.5, "c": 10.092, "beta": 122.23}, "sites": [["Sr", "2a", 0, 0.224, 0], ["La", "2a", 0.4642, 0.2813, 0.495], ["Cu", "2a", 0.238, 0.2484, 0.7496], ["Sb", "2a", 0.7344, 0.2496, 0.2478], ["O", "2a", 0.0073, 0.4743, 0.7945], ["O", "2a", 0.0647, 0.034, 0.292], ["O", "2a", 0.4164, 0.4755, 0.2073], ["O", "2a", 0.475, 0.0363, 0.7016], ["O", "2a", 0.5781, 0.2673, 0.0226], ["O", "2a", 0.8741, 0.2394, 0.4723]], "relaxed_in": "r²SCAN", "starting_structure": "a calculated one from the Materials Project"}, "values": {"band_gap_eV": 3.69, "gap_type": "indirect", "least_direct_gap_eV": 3.82, "band_gap_with_spin_orbit_eV": 3.68, "sizes_of_the_largest_moments_within_atomic_spheres_μB": {"Cu": 0.76}}, "ground_state": {"method": "r²SCAN", "program": "dft", "energy_above_hull_meV_per_atom": 31, "band_gap_eV": 1.28, "band_gap_with_spin_orbit_eV": 1.27, "magnetic_order": "antiferromagnetic"}, "notes_on_the_results": {"notes": ["The gap with spin–orbit coupling is HSE06's, less the 0.01 eV that the coupling takes from the gap in r²SCAN on this structure."]}, "run_times": {"this_property": ["HSE06 single point with band energies (40 atoms, 18 k-points, bands at 8 k-points, spin-polarised): 2.9 min on 32 vCPUs (AMD EPYC)."]}}